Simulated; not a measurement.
{"formula": "FrGaGe", "space_group": "P-6m2", "property": "electric field gradients and quadrupole couplings", "method": {"name": "r²SCAN", "program": "dft", "known_error": "These runs use's own PAW data, which differ from the ground state's."}, "notes": ["The gradients are for atoms at rest. Vzz is the tensor's principal value of largest size. A coupling is the size of eQVzz/h, for the isotope's tabulated quadrupole moment Q (Stone, IAEA, INDC(NDS)-0833, 2021).", "We haven't compared a gradient at Fr with measurement, so the known error doesn't cover it.", "The values leave out spin–orbit coupling.", "The remaining notes are on the crystal's structure and ground state.", "Rough estimates, from structures that learned potentials relaxed, put some other structures of this formula higher, and DFT didn't calculate them.", "Nearly all the compounds of Fr from which the hull is built are copies of like elements' compounds, so a missing competing phase is likelier than usual."], "caution": "Some of these results are doubtful; see the notes after them.", "values": {"sites": {"Fr": {"Vzz_1e21_V_per_m2": -37.6, "asymmetry": 0.0}, "Ga": {"Vzz_1e21_V_per_m2": 12.7, "asymmetry": 0.0, "Vzz_axis": "along c", "isotope": "69Ga", "quadrupole_coupling_size_MHz": 52.7, "highest_NQR_line_MHz": 26.3}, "Ge": {"Vzz_1e21_V_per_m2": 1.16, "asymmetry": 0.0, "isotope": "73Ge", "quadrupole_coupling_size_MHz": 5.51, "highest_NQR_line_MHz": 0.918}}}, "structure": {"cell": {"a": 4.272, "c": 6.352}, "sites": [["Fr", "1a", 0, 0, 0], ["Ga", "1d", "1/3", "2/3", 0.5], ["Ge", "1f", "2/3", "1/3", 0.5]], "relaxed_in": "r²SCAN", "starting_structure": "a guess, made by putting other elements into another crystal's structure, with its cell estimated from like compounds, by learned potentials and a fit to DFT's volumes"}, "ground_state": {"method": "r²SCAN", "program": "dft", "energy_above_hull_meV_per_atom": 0, "magnetic_order": "none"}, "notes_on_the_results": {"notes": ["By Löwdin's projections in the DFT code, Ga's p orbital along the axis of Vzz holds 0.67 electrons, and the two across it 0.75 each on average. These counts move charge from anions to cations, so they compare only between sites with like neighbours, and to about 0.03 electron. In our tests an imbalance of under 0.2 electron followed the gradient poorly.", "At Fr and Ge, a coarser mesh of k-points may change the gradient by up to a quarter, or by 0.04 × 10²¹ V/m² where it is small.", "The remaining notes are on the crystal's structure and ground state.", "The ground state's bands, in r²SCAN, touch or overlap only slightly, and that functional can close a real gap."]}, "run_times": {"this_property": ["r²SCAN single point with electric field gradients (3 atoms, 12,168 k-points): 51 s on 4 vCPUs (Intel Xeon).", "r²SCAN single point with electric field gradients on a coarser k-mesh as a check (3 atoms, 4,693 k-points): 22 s on 4 vCPUs (Intel Xeon).", "r²SCAN single point (3 atoms, 2,816 k-points): 37 s on 4 vCPUs (Intel Xeon).", "Together these used 7.3 vCPU-minutes."]}}